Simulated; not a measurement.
{"formula": "KLi2SrH5", "space_group": "P4/mmm", "property": "spin–orbit splittings at the band edges", "method": {"name": "r²SCAN with spin–orbit coupling", "program": "dft", "known_error": "In our tests on 11 semiconductors with no atom heavier than tellurium, r²SCAN's split-off energies were typically 5% under the measured ones (in Carrier and Wei, arXiv:cond-mat/0403409), while its gaps are usually too narrow, and its spin splittings have had only one test against measurement (Sakano et al., arXiv:1205.3005)."}, "notes": ["The bands, and so the gap, were made self-consistent with spin–orbit coupling, with no atom moved.", "The crystal has an inversion, which with time reversal keeps every level twofold, so no band's spins are split.", "The remaining notes are on the crystal's structure and ground state.", "The gap in r²SCAN is typically 20 to 30% too narrow, by our tests."], "structure": {"cell": {"a": 3.999, "c": 7.779}, "sites": [["K", "1a", 0, 0, 0], ["Li", "2h", 0.5, 0.5, 0.2334], ["Sr", "1b", 0, 0, 0.5], ["H", "1c", 0.5, 0.5, 0], ["H", "4i", 0, 0.5, 0.3048]], "relaxed_in": "r²SCAN", "starting_structure": "a calculated one from the Alexandria database"}, "values": {"r²SCAN_gap_without_the_coupling_eV": 1.16, "r²SCAN_gap_with_the_coupling_eV": 1.16, "valence_top_at": "Γ", "conduction_bottom_at": "A", "valence_spin_splitting_meV": 0, "valence_spin_splitting_coefficient_α_eV_Å": 0, "conduction_spin_splitting_meV": 0, "conduction_spin_splitting_coefficient_α_eV_Å": 0}, "ground_state": {"method": "r²SCAN", "program": "dft", "energy_above_hull_meV_per_atom": 38, "magnetic_order": "none"}, "notes_on_the_results": {"notes": ["Without the coupling, neither edge is a threefold level that lies clear of the other bands, so no split-off energy is given."]}, "run_times": {"this_property": ["r²SCAN+SOC single point with band energies (9 atoms, 64 k-points, with a search for the band edges over many further k-points): 5 s on 16 vCPUs (Intel Xeon)."]}}